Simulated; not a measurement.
{"material": "amorphous SiO₂/largely crystalline HfO₂ with an oxide layer of 50% W and 50% Zr, at 10.9×10¹⁴ cations/cm²", "family": "thinner and thicker dipole layers between amorphous silica and largely crystalline hafnia", "design": {"dopant": "Zr", "codopant": "W", "share": 50, "cations": 12}, "added_cations_1e14_per_cm2": {"W": 5.44, "Zr": 5.44}, "method": "Learned potentials made this structure. NEP89 quenched the two films, and PET-MAD relaxed them, and then, with every mass set to 25 u, melted the middle of the stack at 5000 K, held it at 3200 K for 4.5 ps, cooled it to 1400 K in 9 ps and then to 100 K, and relaxed it. r²SCAN at 500 eV (PAW, Γ point, dipole correction) then relaxed it for up to 12 steps, towards 0.12 eV/Å. Atoms tagged 0 stayed where the potentials put them, and those tagged 2 moved as one body. The undoped stacks' and crystalline oxides' values were calculated beforehand in the DFT code, with the same PAW files. A threshold shift is the vacuum step of a blank, which is the same stack with a layer of HfO₂, less this stack's. The blank's layer has as many cations as this one. What HSE06 adds to the blank is taken from a blank with eight. No cell was tested for whether bonds still join the silica to the hafnia.", "check_against_measurements": "At this dose the method failed its check. With La, Al and Y, mean shifts from the blank were 0.37 V off, where predicting no shift gives 0.29, though the three came out in the measured order. From the stack with no layer, which wasn't the check's zero, they were 0.20 V off. The measured values were interpolated or scaled from other doses, and the other elements and quantities are unchecked at this one. No measured shift was compared for W. No measured shift was compared for Zr.", "limits": "There is no silicon channel, gate metal or fixed charge, and the layer was put at the interface by hand. The potentials have no explicit long-range electrostatics. PET-MAD's energies favour large dipoles more than r²SCAN's do, so it probably exaggerates differences between layers. The slab's free faces can set its gap. The melt's height is fixed by an assumed volume for each oxide, which the added thickness mostly repeats.", "note": "This is one small glass. Its step scatters from glass to glass by 0.6 to 1.2 V, depending on the layer, so only the mean of many is a prediction. A state's shares are as the DFT code divides it among the atoms, and another division would give other shares.", "zero_of_the_shifts": "The blank only adds HfO₂ to HfO₂, which should shift nothing, yet its vacuum step lies 0.41 ± 0.05 V from that of the stack with no layer, for an unknown cause. So the zero of these shifts is unsure by about that much, and those from the blank were mostly more negative than the measured ones. This layer's mean shift is negative from the blank and positive from the stack with no layer, so the calculation doesn't show which way it moves a threshold.", "threshold_shift_of_all_cells_V": {"mean": -0.16, "standard_error": 0.068, "cells": 128, "mean_from_the_stack_with_no_layer": 0.25}, "r2SCAN": {"vacuum_step_hafnia_less_silica_eV": -0.403, "slab_gap_eV": 2.534, "highest_filled_state_shares": {"Si": 0.01, "O": 0.94, "Hf": 0.05, "W": 0.0, "Zr": 0.0}, "lowest_empty_state_shares": {"Si": 0.01, "O": 0.39, "Hf": 0.0, "W": 0.53, "Zr": 0.07}, "threshold_shift_V": -0.643, "largest_force_left_eV_per_angstrom": 0.118, "dopants": {"W": {"effective_coordination_number": 4.14, "oxygen_bond_angstrom": 1.801, "share_of_its_oxygens_on_Si": 0.16, "share_of_its_oxygens_on_Hf": 0.16}, "Zr": {"effective_coordination_number": 5.28, "oxygen_bond_angstrom": 2.073, "share_of_its_oxygens_on_Si": 0.31, "share_of_its_oxygens_on_Hf": 0.34}}, "Si_O_Si_bridges": 41, "oxygens_on_one_Si": 14, "O_O_bonds": 0}, "structure_from_the_learned_potentials": {"cell_angstrom": [10.5, 10.5, 32.0], "elements": "Si O O Si Si Si Si O O Si Si O Si O O O O O O Si O O Si O O O O Si O Si O Si O O O O O O Si O O O Si O Si O Si Si O Si O Si Si O O Si O O O O O O O Si O Si O O O O O O O O O Hf Hf Hf O O O Hf O Hf O Hf O Hf Hf Hf O O O Hf O O Hf Hf O O Hf Hf O O O Hf O O Hf O O Hf O O O O O Hf Hf O O Hf O O Hf O O Hf Hf O O O O O O O O O O O Hf O O O W O Zr O O O O O O Zr Zr O O O W Zr O O O O O O O O O O O O Zr O O W O O Zr O O O W O W W", "tags": "000110000011010101110110011001011111011101001111100011011110010010101010121212222212222122112112112121211122111211212122112212222111211211211122111111111111111111111111111111111111111111", "positions_angstrom": [[0.76, 0.581, 6.083], [4.452, 4.374, 8.249], [8.65, 3.185, 6.972], [3.587, 6.609, 12.582], [9.13, 4.726, 10.658], [4.683, 7.5, 6.782], [5.706, 1.906, 6.176], [0.191, 9.733, 6.79], [2.17, 0.05, 5.43], [8.631, 1.666, 6.383], [7.712, 7.349, 10.738], [3.825, 7.438, 11.15], [9.533, 9.768, 7.932], [9.648, 4.362, 14.605], [4.379, 6.017, 6.17], [2.236, 5.779, 12.572], [1.183, 1.844, 7.008], [1.659, 0.893, 10.576], [7.002, 6.843, 9.38], [7.352, 2.579, 11.805], [5.341, 3.475, 5.911], [5.731, 10.199, 9.628], [6.323, 6.186, 13.261], [3.704, 10.429, 7.686], [3.813, 7.754, 8.138], [3.585, 7.515, 13.976], [0.547, 9.376, 11.876], [9.352, 4.511, 7.576], [2.787, 3.875, 6.272], [7.402, 4.576, 19.828], [4.206, 8.718, 5.792], [8.157, 3.806, 14.394], [10.293, 9.934, 9.37], [2.534, 9.72, 16.965], [8.195, 2.699, 13.168], [7.524, 1.159, 11.012], [7.197, 1.58, 5.633], [7.861, 8.97, 10.624], [3.182, 4.367, 9.371], [6.822, 7.015, 11.999], [8.646, 0.603, 7.625], [3.152, 3.582, 10.835], [1.56, 3.396, 7.22], [2.054, 3.38, 8.765], [3.14, 7.468, 9.637], [1.38, 6.645, 16.642], [4.656, 7.576, 15.219], [2.912, 1.932, 10.894], [2.06, 8.704, 9.806], [7.62, 7.162, 7.931], [9.89, 1.242, 5.39], [4.726, 0.668, 8.716], [6.778, 10.188, 10.907], [5.764, 2.658, 12.248], [8.622, 8.436, 7.928], [1.066, 9.878, 10.356], [9.024, 6.374, 10.848], [4.005, 1.506, 9.828], [4.876, 5.635, 12.821], [9.582, 4.357, 9.172], [0.354, 4.46, 6.941], [10.276, 4.26, 11.684], [4.675, 0.869, 5.456], [4.265, 4.461, 6.625], [7.746, 3.883, 10.908], [3.661, 10.243, 6.06], [2.65, 5.901, 9.504], [8.454, 5.859, 7.347], [4.938, 9.166, 15.558], [5.608, 1.663, 7.792], [7.298, 5.061, 13.772], [6.298, 7.531, 7.044], [1.91, 3.628, 21.283], [6.561, 1.567, 26.608], [4.932, 8.573, 22.915], [5.123, 1.566, 25.082], [3.483, 10.3, 22.459], [10.378, 5.062, 25.078], [6.235, 10.315, 24.795], [9.006, 5.06, 26.546], [3.709, 6.822, 24.603], [10.373, 1.566, 25.079], [4.426, 3.482, 14.537], [5.12, 8.567, 25.088], [3.707, 10.319, 24.6], [7.708, 10.314, 26.18], [8.967, 3.306, 24.595], [3.694, 6.896, 22.435], [7.711, 6.814, 26.18], [7.712, 3.311, 26.178], [0.54, 5.193, 18.975], [3.606, 0.77, 18.551], [3.75, 8.571, 26.56], [0.357, 5.019, 20.979], [10.042, 7.007, 20.977], [8.961, 6.816, 24.596], [0.828, 1.704, 21.272], [8.808, 10.391, 22.52], [1.309, 8.566, 26.607], [7.421, 5.207, 23.06], [2.458, 6.816, 26.185], [6.124, 1.586, 21.168], [6.244, 3.314, 24.787], [10.205, 1.31, 22.966], [1.936, 10.183, 20.831], [3.551, 3.199, 22.44], [0.994, 3.314, 24.787], [6.567, 5.062, 26.608], [8.406, 3.583, 22.504], [10.124, 8.715, 22.911], [3.35, 5.065, 18.991], [2.46, 3.314, 26.181], [10.2, 10.009, 17.82], [7.53, 8.28, 22.283], [0.987, 6.816, 24.794], [1.404, 1.794, 19.272], [0.985, 10.317, 24.794], [6.082, 8.717, 20.946], [2.456, 10.317, 26.184], [9.002, 8.566, 26.55], [6.888, 1.348, 19.248], [8.637, 6.67, 22.504], [3.751, 1.566, 26.556], [3.716, 3.312, 24.599], [3.292, 3.053, 18.91], [6.236, 6.817, 24.796], [1.314, 5.063, 26.607], [10.372, 8.567, 25.08], [5.127, 5.063, 25.083], [7.298, 8.738, 19.3], [6.847, 3.502, 20.968], [9.852, 0.035, 20.639], [8.958, 10.317, 24.593], [4.378, 5.03, 22.843], [4.881, 1.596, 22.94], [6.562, 8.565, 26.61], [2.346, 1.504, 22.642], [4.603, 7.276, 20.627], [1.309, 1.569, 26.609], [4.836, 10.336, 20.961], [0.983, 8.32, 21.382], [7.611, 1.714, 22.668], [3.755, 5.065, 26.552], [9.001, 1.561, 26.553], [1.87, 2.153, 15.488], [5.853, 1.021, 14.443], [8.303, 10.371, 19.2], [4.754, 8.702, 18.41], [1.281, 8.217, 19.204], [5.716, 0.617, 16.978], [3.256, 1.131, 14.994], [1.619, 3.275, 14.13], [8.563, 5.218, 20.778], [0.607, 4.87, 13.32], [4.661, 6.422, 18.635], [0.034, 6.896, 13.527], [7.883, 3.788, 18.526], [2.431, 8.577, 22.764], [4.332, 10.055, 17.359], [6.754, 2.538, 17.449], [0.382, 1.231, 15.782], [4.937, 3.146, 17.865], [3.286, 1.564, 12.433], [9.901, 3.134, 21.094], [8.356, 1.023, 17.239], [8.054, 9.064, 16.095], [10.108, 5.059, 22.946], [6.176, 9.88, 12.393], [6.32, 5.67, 19.318], [2.267, 3.006, 16.965], [1.93, 6.432, 21.536], [4.318, 2.653, 20.636], [6.776, 9.684, 14.322], [9.392, 7.149, 17.709], [6.134, 7.368, 14.42], [10.239, 8.606, 13.363], [7.343, 10.412, 21.128], [8.5, 8.718, 13.289], [1.57, 10.336, 18.72], [8.465, 0.473, 14.582], [4.546, 6.702, 16.545], [7.411, 3.22, 15.67], [0.512, 6.808, 18.12], [0.143, 9.32, 14.925], [4.663, 2.066, 13.63], [9.231, 10.394, 16.129]]}, "structure_after_r2SCAN": {"cell_angstrom": [10.5, 10.5, 32.0], "elements": "Si O O Si Si Si Si O O Si Si O Si O O O O O O Si O O Si O O O O Si O Si O Si O O O O O O Si O O O Si O Si O Si Si O Si O Si Si O O Si O O O O O O O Si O Si O O O O O O O O O Hf Hf Hf O O O Hf O Hf O Hf O Hf Hf Hf O O O Hf O O Hf Hf O O Hf Hf O O O Hf O O Hf O O Hf O O O O O Hf Hf O O Hf O O Hf O O Hf Hf O O O O O O O O O O O Hf O O O W O Zr O O O O O O Zr Zr O O O W Zr O O O O O O O O O O O O Zr O O W O O Zr O O O W O W W", "tags": "000110000011010101110110011001011111011101001111100011011110010010101010121212222212222122112112112121211122111211212122112212222111211211211122111111111111111111111111111111111111111111", "positions_angstrom": [[0.76, 0.581, 6.083], [4.452, 4.374, 8.249], [8.65, 3.185, 6.972], [3.608, 6.722, 12.546], [9.124, 4.807, 10.636], [4.683, 7.5, 6.782], [5.706, 1.906, 6.176], [0.191, 9.733, 6.79], [2.17, 0.05, 5.43], [8.631, 1.666, 6.383], [7.718, 7.435, 10.707], [3.861, 7.494, 11.092], [9.533, 9.768, 7.932], [9.681, 4.416, 14.549], [4.379, 6.017, 6.17], [2.254, 5.897, 12.526], [1.183, 1.844, 7.008], [1.664, 0.915, 10.542], [6.992, 6.878, 9.376], [7.329, 2.678, 11.731], [5.341, 3.475, 5.911], [5.736, 10.217, 9.613], [6.34, 6.326, 13.24], [3.704, 10.429, 7.686], [3.813, 7.754, 8.138], [3.6, 7.702, 13.877], [0.557, 9.417, 11.849], [9.352, 4.511, 7.576], [2.787, 3.875, 6.272], [7.44, 4.834, 19.704], [4.206, 8.718, 5.792], [8.167, 3.931, 14.311], [10.29, 9.956, 9.359], [2.49, 10.061, 16.83], [8.162, 2.817, 13.095], [7.528, 1.254, 10.942], [7.197, 1.58, 5.633], [7.884, 9.052, 10.576], [3.176, 4.385, 9.367], [6.812, 7.137, 11.957], [8.646, 0.603, 7.625], [3.154, 3.607, 10.825], [1.56, 3.396, 7.22], [2.054, 3.38, 8.765], [3.126, 7.487, 9.618], [1.371, 6.973, 16.546], [4.652, 7.77, 15.137], [2.915, 1.953, 10.876], [2.044, 8.72, 9.776], [7.62, 7.162, 7.931], [9.89, 1.242, 5.39], [4.726, 0.668, 8.716], [6.803, 10.27, 10.873], [5.735, 2.753, 12.13], [8.622, 8.436, 7.928], [1.069, 9.904, 10.335], [9.034, 6.459, 10.797], [4.003, 1.531, 9.804], [4.891, 5.756, 12.83], [9.582, 4.357, 9.172], [0.354, 4.46, 6.941], [10.269, 4.357, 11.667], [4.675, 0.869, 5.456], [4.265, 4.461, 6.625], [7.719, 4.0, 10.861], [3.661, 10.243, 6.06], [2.637, 5.917, 9.489], [8.454, 5.859, 7.347], [4.933, 9.361, 15.457], [5.608, 1.663, 7.792], [7.378, 5.233, 13.689], [6.298, 7.531, 7.044], [1.938, 3.9, 21.136], [6.57, 1.846, 26.488], [4.941, 8.852, 22.79], [5.132, 1.845, 24.963], [3.484, 10.583, 22.351], [10.388, 5.34, 24.958], [6.244, 10.594, 24.676], [9.015, 5.339, 26.427], [3.719, 7.1, 24.483], [10.382, 1.844, 24.96], [4.501, 3.626, 14.454], [5.13, 8.846, 24.968], [3.717, 10.598, 24.48], [7.718, 10.593, 26.061], [8.977, 3.585, 24.475], [3.697, 7.165, 22.32], [7.72, 7.093, 26.061], [7.721, 3.59, 26.059], [0.554, 5.469, 18.84], [3.613, 0.984, 18.486], [3.759, 8.85, 26.44], [0.376, 5.304, 20.85], [10.069, 7.288, 20.846], [8.97, 7.095, 24.476], [0.84, 1.992, 21.179], [8.821, 10.661, 22.409], [1.318, 8.845, 26.488], [7.446, 5.472, 22.918], [2.468, 7.095, 26.065], [6.139, 1.862, 21.074], [6.253, 3.593, 24.667], [10.201, 1.599, 22.842], [1.952, 10.464, 20.742], [3.562, 3.48, 22.331], [1.004, 3.592, 24.668], [6.576, 5.341, 26.488], [8.44, 3.843, 22.396], [10.14, 8.99, 22.796], [3.342, 5.341, 18.9], [2.469, 3.592, 26.062], [10.212, 10.248, 17.698], [7.552, 8.545, 22.18], [0.997, 7.094, 24.675], [1.398, 2.057, 19.169], [0.995, 10.596, 24.674], [6.075, 8.993, 20.884], [2.465, 10.596, 26.064], [9.011, 8.845, 26.431], [6.894, 1.611, 19.147], [8.66, 6.935, 22.385], [3.76, 1.845, 26.437], [3.726, 3.591, 24.479], [3.28, 3.338, 18.848], [6.245, 7.096, 24.677], [1.324, 5.342, 26.488], [10.382, 8.845, 24.96], [5.137, 5.342, 24.964], [7.241, 9.017, 19.186], [6.892, 3.761, 20.841], [9.868, 0.277, 20.527], [8.967, 10.595, 24.474], [4.378, 5.31, 22.721], [4.889, 1.882, 22.82], [6.571, 8.844, 26.491], [2.354, 1.794, 22.54], [4.629, 7.536, 20.519], [1.318, 1.848, 26.489], [4.844, 10.613, 20.856], [0.998, 8.604, 21.289], [7.617, 1.979, 22.562], [3.764, 5.344, 26.433], [9.011, 1.84, 26.434], [1.893, 2.293, 15.418], [5.912, 1.182, 14.369], [8.281, 10.618, 19.113], [4.686, 8.911, 18.254], [1.305, 8.509, 19.104], [5.703, 0.852, 16.889], [3.31, 1.295, 14.944], [1.698, 3.424, 14.06], [8.6, 5.501, 20.635], [0.626, 4.988, 13.283], [4.682, 6.673, 18.54], [0.039, 6.986, 13.543], [7.894, 4.048, 18.389], [2.445, 8.85, 22.663], [4.304, 10.308, 17.241], [6.726, 2.784, 17.376], [0.364, 1.413, 15.649], [4.917, 3.413, 17.785], [3.302, 1.594, 12.405], [9.922, 3.417, 20.973], [8.344, 1.267, 17.124], [8.033, 9.288, 16.057], [10.134, 5.339, 22.818], [6.199, 9.985, 12.352], [6.34, 5.918, 19.206], [2.271, 3.173, 16.879], [1.948, 6.711, 21.412], [4.34, 2.93, 20.526], [6.811, 9.826, 14.282], [9.382, 7.444, 17.634], [6.145, 7.521, 14.378], [10.239, 8.696, 13.353], [7.347, 10.674, 21.027], [8.502, 8.796, 13.252], [1.581, 10.617, 18.639], [8.504, 0.617, 14.452], [4.516, 6.886, 16.446], [7.372, 3.393, 15.569], [0.509, 7.108, 18.033], [0.144, 9.453, 14.881], [4.687, 2.187, 13.572], [9.227, 10.62, 16.062]]}, "run_times": ["melt and quench of 2 cells with the learned potential PET-MAD, 64 runs (186 atoms): 4,592 to 6,851 s each on 4 vCPUs (AMD EPYC).", "r²SCAN relaxation, 128 runs (186 atoms): 148 to 1,033 s each on 16 vCPUs (AMD EPYC, Intel Xeon).", "HSE06 single point, 4 runs (186 atoms): 611 to 1,264 s each on 16 vCPUs (AMD EPYC, Intel Xeon)."]}